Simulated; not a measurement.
{"title": "A matched pair for the selective deposition of Mo: MoCl₅, with SiMe₃(NMe₂) as the inhibitor, on Ru(0001) and on SiO₂", "precursor": "MoCl₅ [molybdenum pentachloride]", "inhibitor": "SiMe₃(NMe₂) [(dimethylamino)trimethylsilane]", "co-reactant": "H₂ [hydrogen]", "series": ["Selective deposition: MoCl₅ [molybdenum pentachloride], after SiMe₃(NMe₂) [(dimethylamino)trimethylsilane], on two surfaces. The first is each member in turn, and the second is amorphous SiO₂ with 4.1 OH per nm²", "Selective deposition: each precursor, after SiMe₃(NMe₂) [(dimethylamino)trimethylsilane], on two surfaces. The first is bare Ru(0001), and the second is amorphous SiO₂ with 4.1 OH per nm²", "Selective deposition: MoCl₅ [molybdenum pentachloride], after each inhibitor, on two surfaces. The first is bare Ru(0001), and the second is amorphous SiO₂ with 4.1 OH per nm²"], "method": "Plane-wave PAW DFT, on periodic slabs. Learned potentials quenched any glass and proposed the poses and paths, and r²SCAN+rVV10 refined the lowest, so it gives the structures, bond lengths and charges. The other functionals' energies are single points on those structures, with hybrids only where the slab has a gap. A lower pose or path may exist, and only a few sorts of first reaction were searched. On a layer those were up to three sorts at what is left of the surface, and one attack on the inhibitor.", "known_errors": "Such calculations failed our test of whether they predict a measured selectivity. A kinetic rule, which we fixed beforehand, turned their energies into a call of growth on one surface, on the other, or with no selectivity. It was right for 22 of 50 published cases (44%), where always saying “no selectivity” is right for 25. Of the 25 selective cases it got 6 and had 3 backwards, and it called 9 of the other 25 selective. Where all the functionals agreed it was right for 19 of 38. On 24 further cases it got 11, as does that same guess. This tests the slabs, the energies and that rule together, and says nothing of any one energy's accuracy. The simpler comparisons of rates that are given here weren't tested themselves, and neither they nor the methods' agreement should be read as a forecast of whether or where a film grows. Each surface is one small, ideal patch, which is taken to stay as it is. A rate is that of the most reactive site that was found, however scarce, so a face with few such sites can seem as reactive as one with many. Steps, grain boundaries, dirt, later reactions, the precursor's decomposition in the gas and the growth of nuclei are left out, so a ratio of first steps' rates isn't a film's selectivity. This method's transition states missed our check against measurements: r²SCAN+rVV10 put 18 of 19, mostly of small molecules on silicon and metals, lower against the gas than experiments do, and was off by 0.38 eV on average (76% of their mean size, or 3.7 decades in a rate at 250 °C), and rev-vdW-DF2 by 0.30 eV (59%). A second check judged r²SCAN+rVV10's mean errors by pass marks that we fixed beforehand. Its measurements are mostly of small molecules, and its desorptions mostly of weakly bound ones, near 200 K. The 55 free-energy barriers to desorption from metals were 22% off, mostly too high, which passes, but is no better than guessing one value for all (rev-vdW-DF2 was 30% off, mostly too low, and misses). Without Au and Ag r²SCAN+rVV10's error is 32%, which would miss. The 31 on bare oxides and graphite were 18% off, which passes (rev-vdW-DF2 was 29% off, and misses). The 20 prefactors of desorption were 1.5 decades off, mostly too high, which only just passes, but is no better than guessing one value for all. The 16 free-energy barriers to a first reaction on metals were 26% off, mostly too low, which misses (rev-vdW-DF2 was 26% off, mostly too low, and misses). The 14 free-energy barriers to a layer's decomposition on metals were 51% off, mostly too high, which misses, and is no better than guessing one value for all (rev-vdW-DF2 was 50% off, and misses). The worst was four times too high, in a perfect layer that left its fragments no free site, and 3 more layers gave no value. The 10 chances that a precursor reacts at a collision were 4.2 decades off, too high in 8, which misses, and is no better than guessing one value for all (rev-vdW-DF2 was 4.0 decades off, too high in 8, and misses). About half of those references are our estimates from the dose that saturates a face, whereas the calculation is for its best site. The 12 chances that H₂ or CH₄ reacts at a collision with a metal were 1.6 decades off, too high in 12, which passes (rev-vdW-DF2 was 1.0 decades off, too high in 10, and passes). The 43 full layers' densities were 27% off, which misses. On metals the outcome was right for 42 of 43 molecules that react on heating, and 18 of 27 that leave whole, which misses. Another 5 of its slowest cases hadn't ended. No rate was checked for a precursor of Mo, Ru or Hf, on a native oxide, or for any precursor on a layer. The SiO₂ slab isn't in its lowest form. The values here count from the slab as it was prepared, unless they say otherwise.", "definitions": "Energies are electronic ones, in eV, with no zero-point term. A binding energy, a top and a reaction energy count from the surface and the molecule apart, and are negative where they lie lower. A reaction's top is its highest saddle, or what stands in for one, and its products may lie higher still. Its barrier is that top above the whole molecule's bound state, as it's given. No barrier was searched between that state and the gas or a path's start, so the desorption barrier is taken as the binding's size. A reaction's values are those of the site where its path was followed, and its product may lie lower at another. A table of the fastest reaction's rates takes each method's own fastest at each temperature. But on a layer each reaction's way in from the gas was followed too, and gives the top where it's the harder step. A layer's loss counts from the intact layer, with any co-reactant apart. It's that of one of the better-held molecules, so a weaker one may go sooner, and the last ones later. A method that has no value for it is given r²SCAN+rVV10's in the fates. Those and the uptakes are a freshly dosed layer's, before any co-reactant. A star marks what is bound to the surface, and ·H a molecule or ligand that has taken up a hydrogen.", "rates": {"about": "Rates are by transition-state theory, from each named method's energies on r²SCAN+rVV10's structures, with a value for each temperature. The spread is the range of the methods' logarithms. rev-vdW-DF2 and optB88-vdW are close kin, so their agreement shows little. Gases are ideal, with their translation, rigid rotation, symmetry number and spin. Calculated vibrations are r²SCAN+rVV10's harmonic ones, of the whole molecule and of the surface's light atoms that it engages. A small imaginary one counts as real, and any under 50 cm⁻¹ is raised to that. Vibrations from the clean face are r²SCAN+rVV10's harmonic ones for the same sort of state without the inhibitor, so they leave out any entropy that crowding takes. Estimated vibrations come from a rule of ours, which turns a gas's rigid motions into soft vibrations and is fitted to calculated ones, so their prefactors are only typical ones. On 919 calculated states, most of them outside that fit, it misses the free energy's thermal part by 12% on average (about 13-fold in a rate at 280 °C), and by far more with bulky ligands, so it's shifted to match a like calculated state where there is one. Every site is taken to cover 0.2 nm², to match the calculated one, to ignore its neighbours and to trap each molecule that strikes it while it's empty. Desorption follows from that by detailed balance. “At once” marks a constant over kT/h, about 10¹³ s⁻¹, where this theory fails and no spread is given. A reaction's rate is how fast an unreacted site is converted for good, if that were its only reaction. A product can fall back until its by-product leaves, or until a further step uses it up, which is assumed to take a second. Only the time that a site spends unreacted is counted, so a rate can exceed that step's. A layer's group that leaves as a molecule counts as lost only once it's in the gas. An H atom that splits off an arriving molecule on a metal is assumed not to return. The rate includes the wait for a molecule, so it can't exceed the collisions, and methods that all reach that limit may still differ on the barrier. Tunnelling, other conformers and a weakly bound molecule's free gliding are left out, so the spread isn't the whole error. These are single steps on an ideal face, and not rates of growth.", "celsius": [250, 400, 550], "pressures_Pa": {"precursor": 10, "inhibitor": 100, "co-reactant": 100}}, "surfaces": {"Ru(0001)": {"is": "bare Ru(0001)", "work_function_eV": {"r²SCAN+rVV10": 5.15}}, "SiO₂": {"is": "amorphous SiO₂ with 4.1 OH per nm²", "note": "This is one patch of 1.5 nm² of one glass, whose sites differ from each other and from other patches'. It has strained small rings, and hollows about 5 Å deep.", "slab's_band_edges_from_the_vacuum_eV": {"r²SCAN+rVV10": {"highest_filled": -8.15, "lowest_empty": -1.93}, "HSE06-D3(BJ)": {"highest_filled": -9.09, "lowest_empty": -1.75}}}}, "precursor_on_the_clean_surfaces": {"Ru(0001)": {"cell": "1.01 nm², 64 atoms before the gas, 3×3 k-points and 510 eV", "whole_molecule": {"held_by": "3 bonds between its Mo and the face's Ru and 6 bonds between its Cl and the face's Ru", "shortest_distances_Å": {"its Mo to the face's Ru": 2.47, "its Cl to the face's Ru": 2.39}, "its_most_stretched_bond": "Mo–Cl, by 16%", "bader_charge_of_the_bound_molecule_e": -1.02, "binding_energy_eV": {"r²SCAN+rVV10": -5.96, "rev-vdW-DF2": -5.23, "optB88-vdW": -5.1, "spread": "0.86 eV (14%)"}, "vibrations": "calculated", "desorption": {"log10_prefactor_per_second_at_400_C": 18.1, "log10_rate_constant_per_second": {"r²SCAN+rVV10": [-37.9, -25.4, -17.5], "rev-vdW-DF2": [-30.9, -19.9, -13.0], "optB88-vdW": [-29.7, -19.0, -12.2], "spread": [8.2, 6.4, 5.3]}}}, "fastest_reaction_by_r²SCAN+rVV10_at_400_C": {"equation": "MoCl₅ → MoCl₄* + Cl*", "doubts": ["Some of these results are doubtful; see the notes after them."], "sort": "scission of its Mo–Cl bond", "lengths_at_its_top_Å": {"Mo–Cl, parting": 3.09}, "bader_charge_of_the_gas's_atoms_at_its_end_e": -1.36, "barrier_eV": {"r²SCAN+rVV10": 0.14, "rev-vdW-DF2": 0.15, "optB88-vdW": 0.14, "spread": "0.01 eV (7%)"}, "top_eV": {"r²SCAN+rVV10": -5.82, "rev-vdW-DF2": -5.08, "optB88-vdW": -4.96, "spread": "0.86 eV (15%)"}, "reaction_energy_eV": {"r²SCAN+rVV10": -6.77, "rev-vdW-DF2": -5.88, "optB88-vdW": -5.75, "spread": "1.02 eV (15%)"}, "vibrations": "calculated", "log10_prefactor_per_second_at_400_C": 12.7, "notes_on_the_results": {"doubts": ["Its reaction energy is that of a lower form of the product, to which no way was calculated."]}}, "log10_rate_of_the_fastest_reaction_per_site_per_second": {"r²SCAN+rVV10": [4.1, 4.1, 4.0], "rev-vdW-DF2": [4.1, 4.0, 3.8], "optB88-vdW": [4.1, 4.0, 3.8], "spread": [0.0, 0.1, 0.2]}}, "SiO₂": {"cell": "1.45 nm², 101 atoms before the gas, 1×1 k-points and 540 eV", "whole_molecule": {"held_by": "1 bond between its Mo and the face's O and 1 hydrogen bond between its Cl and the face's H", "shortest_distances_Å": {"its Mo to the face's O": 2.28, "its Cl to the face's H": 2.11}, "bader_charge_of_the_bound_molecule_e": -0.04, "binding_energy_eV": {"r²SCAN+rVV10": -1.08, "rev-vdW-DF2": -0.9, "optB88-vdW": -1.18, "HSE06-D3(BJ)": -1.15, "spread": "0.28 eV (26%)"}, "vibrations": "calculated", "desorption": {"log10_prefactor_per_second_at_400_C": 17.6, "log10_rate_constant_per_second": {"r²SCAN+rVV10": [8.3, 10.4, 11.7], "rev-vdW-DF2": [10.0, 11.7, 12.8], "optB88-vdW": [7.4, 9.7, 11.1], "HSE06-D3(BJ)": [7.6, 9.9, 11.3], "spread": [2.6, 2.0, 1.7]}}}, "fastest_reaction_by_r²SCAN+rVV10_at_400_C": {"equation": "O–H* + MoCl₅ → O–MoCl₄* + HCl", "doubts": ["Some of these results are doubtful; see the notes after them."], "sort": "exchange of its Cl with the face's O–H", "lengths_at_its_top_Å": {"O–H, parting": 1.83, "H–Cl, forming": 1.31, "Mo–O, forming": 1.96}, "barrier_eV": {"r²SCAN+rVV10": 0.66, "rev-vdW-DF2": 0.6, "optB88-vdW": 0.56, "HSE06-D3(BJ)": 0.64, "spread": "0.10 eV (15%)"}, "top_eV": {"r²SCAN+rVV10": -0.41, "rev-vdW-DF2": -0.31, "optB88-vdW": -0.62, "HSE06-D3(BJ)": -0.51, "spread": "0.31 eV (76%)"}, "reaction_energy_with_the_by_product_in_the_gas_eV": {"r²SCAN+rVV10": -0.2, "rev-vdW-DF2": -0.15, "optB88-vdW": -0.4, "HSE06-D3(BJ)": -0.35, "spread": "0.25 eV (125%)"}, "the_same_with_the_product_settled_to_a_lower_form_which_the_rates_do_not_use_eV": {"r²SCAN+rVV10": -0.67, "rev-vdW-DF2": -0.5, "HSE06-D3(BJ)": -0.72}, "desorption_barrier_of_the_by_product_eV": {"r²SCAN+rVV10": 0.34, "rev-vdW-DF2": 0.31, "optB88-vdW": 0.4, "HSE06-D3(BJ)": 0.37, "spread": "0.09 eV (26%)"}, "vibrations": "calculated", "log10_prefactor_per_second_at_400_C": 13.3, "notes_on_the_results": {"doubts": ["Another proposed path, which might be lower, came to nothing in DFT."]}}, "log10_rate_of_the_fastest_reaction_per_site_per_second": {"r²SCAN+rVV10": [3.1, 2.3, 1.8], "rev-vdW-DF2": [2.2, 1.6, 1.2], "optB88-vdW": [4.1, 3.7, 3.1], "HSE06-D3(BJ)": [3.8, 3.0, 2.4], "spread": [1.9, 2.1, 1.9]}, "other_reactions": [{"equation": "MoCl₅ → MoCl₄* + Cl*", "no_result": "DFT followed it, but its top, its product or its rate was unsound, so its values are left out. As calculated it wasn't clearly faster than those that are given, though it might be."}]}}, "inhibitor_on_the_clean_surfaces": {"Ru(0001)": {"cell": "1.01 nm², 64 atoms before the gas, 3×3 k-points and 510 eV", "whole_molecule": {"held_by": "1 bond between its N and the face's Ru", "shortest_distances_Å": {"its N to the face's Ru": 2.35}, "its_most_stretched_bond": "Si–N, by 5%", "bader_charge_of_the_bound_molecule_e": 0.03, "binding_energy_eV": {"r²SCAN+rVV10": -1.45, "rev-vdW-DF2": -1.1, "optB88-vdW": -1.15, "spread": "0.35 eV (24%)"}, "vibrations": "calculated", "desorption": {"log10_prefactor_per_second_at_400_C": 18.4, "log10_rate_constant_per_second": {"r²SCAN+rVV10": [5.0, 8.0, 9.9], "rev-vdW-DF2": [8.4, 10.7, 12.1], "optB88-vdW": [7.9, 10.3, 11.7], "spread": [3.4, 2.7, 2.2]}}}, "fastest_reaction_by_r²SCAN+rVV10_at_400_C": {"equation": "SiMe₃(NMe₂) → C₅H₁₄NSi* + H*, by C–H scission", "doubts": ["Some of these results are doubtful; see the notes after them."], "sort": "scission of one of its C–H bonds", "lengths_at_its_top_Å": {"C–H, parting": 1.45}, "bader_charge_of_the_gas's_atoms_at_its_end_e": -0.6, "barrier_eV": {"r²SCAN+rVV10": 0.3, "rev-vdW-DF2": 0.34, "optB88-vdW": 0.47, "spread": "0.17 eV (57%)"}, "top_eV": {"r²SCAN+rVV10": -1.16, "rev-vdW-DF2": -0.77, "optB88-vdW": -0.69, "spread": "0.47 eV (41%)"}, "reaction_energy_eV": {"r²SCAN+rVV10": -2.25, "rev-vdW-DF2": -1.81, "optB88-vdW": -1.68, "spread": "0.57 eV (25%)"}, "vibrations": "calculated", "log10_prefactor_per_second_at_400_C": 12.0, "notes_on_the_results": {"doubts": ["By r²SCAN+rVV10 at 400 °C its H could return within a second, so its rate holds only if that H is carried off.", "Its reaction energy is that of a lower form of the product, to which no way was calculated."]}}, "log10_rate_of_the_fastest_reaction_per_site_per_second": {"r²SCAN+rVV10": [5.3, 5.3, 5.2], "rev-vdW-DF2": [5.3, 4.8, 3.8], "optB88-vdW": [5.2, 4.3, 3.3], "spread": [0.1, 1.0, 1.9]}, "other_reactions": [{"equation": "SiMe₃(NMe₂) → SiMe₃* + NMe₂*", "doubts": ["Some of these results are doubtful; see the notes after them."], "r²SCAN+rVV10": {"reaction_energy_eV": -2.14}, "notes_on_the_results": {"doubts": ["No path was found.", "On its path the molecule comes near its periodic image, so the values include that contact.", "Its reaction energy is that of a lower form of the product, to which no way was calculated."]}}]}, "SiO₂": {"cell": "1.45 nm², 101 atoms before the gas, 1×1 k-points and 540 eV", "whole_molecule": {"held_by": "1 hydrogen bond between its N and the face's H", "shortest_distances_Å": {"its N to the face's H": 1.61}, "its_most_stretched_bond": "Si–N, by 3%", "bader_charge_of_the_bound_molecule_e": 0.12, "binding_energy_eV": {"r²SCAN+rVV10": -1.08, "rev-vdW-DF2": -1.06, "optB88-vdW": -1.3, "HSE06-D3(BJ)": -1.18, "ωB97M-V": -1.06, "spread": "0.24 eV (22%)"}, "vibrations": "calculated", "desorption": {"log10_prefactor_per_second_at_400_C": 18.2, "log10_rate_constant_per_second": {"r²SCAN+rVV10": [8.8, 10.9, 12.2], "rev-vdW-DF2": [9.0, 11.1, 12.4], "optB88-vdW": [6.7, 9.3, 10.9], "HSE06-D3(BJ)": [7.9, 10.2, 11.7], "ωB97M-V": [9.1, 11.1, 12.4], "spread": [2.4, 1.8, 1.5]}}}, "fastest_reaction_by_r²SCAN+rVV10_at_400_C": {"equation": "O–H* + SiMe₃(NMe₂) → O–SiMe₃* + HNMe₂", "doubts": ["Some of these results are doubtful; see the notes after them."], "sort": "exchange of its NMe₂ with the face's O–H", "lengths_at_its_top_Å": {"O–H, parting": 2.16, "H–N, forming": 1.02, "Si–O, forming": 1.93}, "barrier_eV": {"r²SCAN+rVV10": 0.45, "rev-vdW-DF2": 0.48, "optB88-vdW": 0.43, "HSE06-D3(BJ)": 0.54, "ωB97M-V": 0.38, "spread": "0.16 eV (36%)"}, "top_eV": {"r²SCAN+rVV10": -0.64, "rev-vdW-DF2": -0.59, "optB88-vdW": -0.87, "HSE06-D3(BJ)": -0.64, "ωB97M-V": -0.68, "spread": "0.28 eV (44%)"}, "reaction_energy_with_the_by_product_in_the_gas_eV": {"r²SCAN+rVV10": -0.99, "rev-vdW-DF2": -0.92, "optB88-vdW": -1.02, "HSE06-D3(BJ)": -1.01, "ωB97M-V": -1.0, "spread": "0.10 eV (10%)"}, "desorption_barrier_of_the_by_product_eV": {"r²SCAN+rVV10": 0.51, "rev-vdW-DF2": 0.47, "optB88-vdW": 0.66, "HSE06-D3(BJ)": 0.54, "ωB97M-V": 0.54, "spread": "0.19 eV (37%)"}, "vibrations": "calculated", "log10_prefactor_per_second_at_400_C": 12.1, "notes_on_the_results": {"doubts": ["An approximate top stands in for its transition state, so its rate is rough.", "Its top is a saddle that a separate search of ours found, and wasn't converged again here."]}}, "log10_rate_of_the_fastest_reaction_per_site_per_second": {"r²SCAN+rVV10": [3.3, 2.4, 1.7], "rev-vdW-DF2": [2.8, 2.0, 1.4], "optB88-vdW": [5.1, 4.1, 3.2], "HSE06-D3(BJ)": [3.3, 2.3, 1.7], "ωB97M-V": [3.7, 2.6, 2.0], "spread": [2.3, 2.1, 1.8]}}}, "inhibitor_layers": {"Ru(0001)": {"form": "a layer of SiC₅H₁₄N from SiMe₃(NMe₂), held by C–Ru and N–Ru bonds (SiMe₃(NMe₂) → SiC₅H₁₄N* + ½ H₂)", "molecules_in_the_cell": 3, "molecules_per_nm2": 1.9, "height_Å": 5.4, "bonds_to_the_face": {"C–Ru": {"for_each_molecule": 3.0, "mean_Å": 2.33}, "N–Ru": {"for_each_molecule": 1.0, "mean_Å": 2.34}}, "share_of_the_face_hidden_from_above": 0.8, "widest_opening_from_above_Å": 1.8, "widest_opening_with_one_missing_Å": 7.6, "energy_of_adding_the_first_eV": {"r²SCAN+rVV10": -1.65, "rev-vdW-DF2": -1.35, "optB88-vdW": -1.29, "spread": "0.36 eV (22%)"}, "loss_by_heat": {"equation": "C₅H₁₄NSi* → CH₂* + C₄H₁₂NSi*", "doubts": ["Only the scission of one of each molecule's Si–C bonds was searched. Its other bonds may part far sooner.", "Some of these results are doubtful; see the notes after them."], "top_eV": {"r²SCAN+rVV10": 0.25, "rev-vdW-DF2": 0.23, "optB88-vdW": 0.3, "spread": "0.07 eV (28%)"}, "reaction_energy_eV": {"r²SCAN+rVV10": -0.73, "rev-vdW-DF2": -0.68, "optB88-vdW": -0.59, "spread": "0.14 eV (19%)"}, "vibrations": "calculated and estimated", "log10_rate_of_crossing_its_top_per_molecule_per_second": {"r²SCAN+rVV10": [10.6, 11.1, 11.4], "rev-vdW-DF2": [10.8, 11.3, 11.5], "optB88-vdW": [10.1, 10.7, 11.1], "spread": [0.7, 0.6, 0.4]}, "notes_on_the_results": {"doubts": ["By r²SCAN+rVV10 at 400 °C its product mostly falls back, so its rate of crossing is an upper limit on its decomposing by this path.", "Another proposed path, which might be lower, came to nothing in DFT.", "In C₅H₁₄NSi* → CH₂* + C₄H₁₂NSi* nothing was followed to the gas. Its products were reached by no joined path, and may still lie far above their lowest places. So the molecule may decompose nearly as fast as it crosses that top.", "Its reaction energy is that of a lower form of the product, to which no way was calculated."]}}, "loss_by_H₂": {"equation": "C₅H₁₄NSi* + H₂ → SiMe₃(NMe₂) + H*", "doubts": ["Some of these results are doubtful; see the notes after them."], "top_eV": {"r²SCAN+rVV10": -0.13, "rev-vdW-DF2": 0.01, "optB88-vdW": 0.06, "spread": "0.19 eV (146%)"}, "reaction_energy_with_the_by_product_in_the_gas_eV": {"r²SCAN+rVV10": 0.61, "rev-vdW-DF2": 0.45, "optB88-vdW": 0.54, "spread": "0.16 eV (26%)"}, "vibrations": "calculated", "log10_rate_per_molecule_per_second": {"r²SCAN+rVV10": [2.5, 4.7, 4.8], "rev-vdW-DF2": [3.6, 3.9, 4.0], "optB88-vdW": [3.4, 3.6, 3.7], "spread": [1.1, 1.1, 1.1]}, "notes_on_the_results": {"doubts": ["This is of H₂'s binding. The face has rearranged under the bound molecule, in that 2 of its Ru–C and 1 of its Ru–H bonds parted. The binding includes that, and no barrier to it was searched for.", "This is of H₂'s binding. The bound molecule has a bond far longer than in the gas (H–H, by 31%), so it's only loosely called whole.", "The layer is crowded, in that its weakest molecule gains 0.4 eV less than a lone one in r²SCAN+rVV10. Any one molecule's loss can relieve that, so a fast loss may only thin the layer."]}}}, "SiO₂": {"form": "a layer of SiC₃H₉ from SiMe₃(NMe₂), held by Si–O bonds, in place of some of the face's H (SiMe₃(NMe₂) + H* → SiC₃H₉* + C₂H₇N)", "molecules_in_the_cell": 4, "molecules_per_nm2": 2.8, "height_Å": 3.1, "bonds_to_the_face": {"Si–O": {"for_each_molecule": 1.0, "mean_Å": 1.67}}, "share_of_the_face_hidden_from_above": 0.79, "widest_opening_from_above_Å": 3.2, "widest_opening_with_one_missing_Å": 5.1, "face's_protons_left_in_the_cell": {"O–H": 2}, "energy_of_adding_the_first_eV": {"r²SCAN+rVV10": -1.06, "rev-vdW-DF2": -0.97, "optB88-vdW": -1.11, "HSE06-D3(BJ)": -1.12, "ωB97M-V": -1.06, "spread": "0.15 eV (14%)"}, "loss_by_heat": {"equation": "C₃H₉OSi* + H* → C₃H₁₀OSi", "doubts": ["Some of these results are doubtful; see the notes after them."], "top_eV": {"r²SCAN+rVV10": 1.49, "rev-vdW-DF2": 1.39, "optB88-vdW": 1.46, "HSE06-D3(BJ)": 1.59, "ωB97M-V": 1.52, "spread": "0.20 eV (13%)"}, "reaction_energy_with_the_by_product_in_the_gas_eV": {"r²SCAN+rVV10": 2.16, "rev-vdW-DF2": 1.95, "optB88-vdW": 2.21, "HSE06-D3(BJ)": 2.31, "ωB97M-V": 2.17, "spread": "0.36 eV (17%)"}, "vibrations": "calculated and estimated", "log10_rate_per_molecule_per_second": {"r²SCAN+rVV10": [-1.4, 2.0, 4.1], "rev-vdW-DF2": [-0.4, 2.7, 4.7], "optB88-vdW": [-1.5, 2.2, 4.3], "HSE06-D3(BJ)": [-2.5, 1.3, 3.5], "ωB97M-V": [-1.7, 1.8, 3.9], "spread": [2.1, 1.4, 1.2]}, "notes_on_the_results": {"doubts": ["Its top has no imaginary vibration among the atoms that were moved, so it's very flat, or needs more of the face to move.", "A path with a saddle 0.28 eV lower was passed over, for its poorer product or its other stages.", "The step C₃H₉OSi* + H* → C₃H₁₀OSi uses up a cell's 2 remaining acidic H, so by itself it can take at most 2 of its 4 molecules, and only thins the layer.", "The layer is crowded, in that its weakest molecule gains 0.4 eV less than a lone one in r²SCAN+rVV10. Any one molecule's loss can relieve that, so a fast loss may only thin the layer."]}}, "loss_by_H₂": {"equation": "C₃H₉Si* + H₂ → C₃H₁₀Si + H*", "doubts": ["Some of these results are doubtful; see the notes after them."], "top_eV": {"r²SCAN+rVV10": 2.46, "rev-vdW-DF2": 2.38, "optB88-vdW": 2.44, "HSE06-D3(BJ)": 2.45, "ωB97M-V": 2.59, "spread": "0.21 eV (9%)"}, "reaction_energy_with_the_by_product_in_the_gas_eV": {"rev-vdW-DF2": 1.13, "optB88-vdW": 1.4, "HSE06-D3(BJ)": 1.21, "ωB97M-V": 1.29}, "vibrations": "calculated", "log10_rate_per_molecule_per_second": {"rev-vdW-DF2": [-19.4, -14.2, -10.9], "optB88-vdW": [-20.0, -14.7, -11.3], "HSE06-D3(BJ)": [-14.7, -11.3], "ωB97M-V": [-21.4, -15.8, -12.2]}, "notes_on_the_results": {"doubts": ["The layer is crowded, in that its weakest molecule gains 0.4 eV less than a lone one in r²SCAN+rVV10. Any one molecule's loss can relieve that, so a fast loss may only thin the layer."]}}}}, "precursor_on_a_full_layer": {"Ru(0001)": {"note": "These take the layer as given, though r²SCAN+rVV10 doesn't show it to stay at 250 or 400 or 550 °C.", "cell": "1.57 nm², with 163 atoms in the slab and its layer, 2×2 k-points and a cutoff of 510 eV", "doubts": ["Some of these results are doubtful; see the notes after them."], "not_searched": ["No further reaction was searched, since in the learned potential the precursor reacts freely with the face itself."], "whole_molecule": {"held_by": "bonding of its Mo to the face's Ru and bonding of its Cl to the face's Ru", "shortest_distances_Å": {"its Cl to the face's Ru": 2.41, "its Mo to the face's Ru": 2.49}, "height_of_its_Mo_above_the_undisturbed_layer's_highest_heavy_atom_Å": -2.4, "bader_charge_of_the_bound_molecule_e": -1.38, "binding_energy_eV": {"r²SCAN+rVV10": -5.16, "rev-vdW-DF2": -4.51, "optB88-vdW": -4.55, "spread": "0.65 eV (13%)"}, "vibrations": "estimated", "desorption": {"log10_prefactor_per_second_at_400_C": 18.6, "log10_rate_constant_per_second": {"r²SCAN+rVV10": [-30.3, -19.4, -12.5], "rev-vdW-DF2": [-24.0, -14.5, -8.5], "optB88-vdW": [-24.5, -14.9, -8.8], "spread": [6.3, 4.9, 4.0]}}}, "fastest_reaction_by_r²SCAN+rVV10_at_400_C": {"equation": "MoCl₅ → MoCl₄* + Cl*", "doubts": ["Some of these results are doubtful; see the notes after them."], "sort": "scission of its Mo–Cl bond", "lengths_at_its_top_Å": {"Mo–Cl, parting": 3.04}, "barrier_eV": {"r²SCAN+rVV10": 0.1, "rev-vdW-DF2": 0.11, "optB88-vdW": 0.11, "spread": "0.01 eV (10%)"}, "top_eV": {"r²SCAN+rVV10": -5.05, "rev-vdW-DF2": -4.39, "optB88-vdW": -4.45, "spread": "0.66 eV (13%)"}, "reaction_energy_eV": {"r²SCAN+rVV10": -5.49, "rev-vdW-DF2": -4.74, "optB88-vdW": -4.78, "spread": "0.75 eV (14%)"}, "vibrations": "from the clean face and estimated", "log10_prefactor_per_second_at_400_C": 13.2, "notes_on_the_results": {"doubts": ["By r²SCAN+rVV10 at 400 °C its product mostly falls back, so its rate rests on the assumed further step, and would be higher if that is quicker.", "The search moved inhibitors by up to 5.1 Å across the face, and the energies include that. No barrier to those moves was calculated, so the layer may block more than this shows."]}}, "log10_rate_of_the_fastest_reaction_per_site_per_second": {"r²SCAN+rVV10": [3.3, 2.7, 2.3], "rev-vdW-DF2": [2.3, 1.9, 1.7], "optB88-vdW": [2.2, 1.9, 1.6], "spread": [1.1, 0.8, 0.7]}, "notes_on_the_results": {"doubts": ["The search moved inhibitors by up to 5.1 Å across the face, and the energies include that. No barrier to those moves was calculated, so the layer may block more than this shows."]}}, "SiO₂": {"note": "These take the layer as given, though r²SCAN+rVV10 doesn't show it to stay at 400 or 550 °C.", "cell": "1.45 nm², with 149 atoms in the slab and its layer, 1×1 k-points and a cutoff of 540 eV", "not_searched": ["The clean face's reaction MoCl₅ → MoCl₄* + Cl* wasn't searched here."], "whole_molecule": {"held_by": "no bond or hydrogen bond, going by distances", "shortest_distances_Å": {"its Cl to an inhibitor's H": 2.87}, "height_of_its_Mo_above_the_undisturbed_layer's_highest_heavy_atom_Å": 1.3, "bader_charge_of_the_bound_molecule_e": -0.01, "binding_energy_eV": {"r²SCAN+rVV10": -0.56, "rev-vdW-DF2": -0.51, "optB88-vdW": -0.76, "HSE06-D3(BJ)": -0.73, "spread": "0.25 eV (45%)"}, "vibrations": "estimated", "desorption": {"log10_rate_constant_per_second": {"r²SCAN+rVV10": [12.5, "at once", "at once"], "rev-vdW-DF2": [13.0, "at once", "at once"], "optB88-vdW": [10.6, 12.0, 12.8], "HSE06-D3(BJ)": [10.9, 12.2, 12.9], "spread": [2.4, null, null]}}}, "fastest_reaction_by_r²SCAN+rVV10_at_400_C": {"equation": "O–[C₃H₉Si]* + MoCl₅ → O–MoCl₄* + [C₃H₉Si]Cl, where the inhibitor's group is in square brackets", "sort": "an attack across the Si–O bond that anchors the inhibitor", "lengths_at_its_top_Å": {"Si–O, parting": 2.84, "Si–Cl, forming": 3.61, "Mo–O, forming": 1.97}, "barrier_eV": {"r²SCAN+rVV10": 1.67, "rev-vdW-DF2": 1.73, "optB88-vdW": 1.61, "HSE06-D3(BJ)": 1.74, "spread": "0.13 eV (8%)"}, "top_eV": {"r²SCAN+rVV10": 1.11, "rev-vdW-DF2": 1.22, "optB88-vdW": 0.86, "HSE06-D3(BJ)": 1.01, "spread": "0.36 eV (32%)"}, "reaction_energy_with_the_by_product_in_the_gas_eV": {"r²SCAN+rVV10": 0.11, "rev-vdW-DF2": 0.23, "optB88-vdW": 0.24, "HSE06-D3(BJ)": 0.0, "spread": "0.24 eV (218%)"}, "desorption_barrier_of_the_by_product_eV": {"r²SCAN+rVV10": 0.28, "rev-vdW-DF2": 0.19, "optB88-vdW": 0.57, "HSE06-D3(BJ)": 0.31, "spread": "0.38 eV (136%)"}, "vibrations": "estimated", "log10_prefactor_per_second_at_400_C": 12.2}, "log10_rate_of_the_fastest_reaction_per_site_per_second": {"r²SCAN+rVV10": [-12.0, -9.5, -7.8], "rev-vdW-DF2": [-13.1, -10.3, -8.5], "optB88-vdW": [-9.6, -7.6, -6.3], "HSE06-D3(BJ)": [-11.1, -8.7, -7.2], "spread": [3.5, 2.7, 2.2]}, "other_reactions": [{"equation": "O–H* + MoCl₅ → O–MoCl₄* + HCl", "doubts": ["Some of these results are doubtful; see the notes after them."], "r²SCAN+rVV10": {"top_eV": 1.68, "reaction_energy_with_the_by_product_in_the_gas_eV": 0.57}, "notes_on_the_results": {"doubts": ["Its saddle wasn't followed down to the reactants and the products."]}}]}}, "precursor_on_a_layer_with_one_molecule_missing": {"Ru(0001)": {"note": "These take the layer as given, though r²SCAN+rVV10 doesn't show it to stay at 250 or 400 or 550 °C.", "cell": "1.57 nm², with 142 atoms in the slab and its layer, 2×2 k-points and a cutoff of 510 eV", "not_searched": ["No further reaction was searched, since in the learned potential the precursor reacts freely with the face itself."], "whole_molecule": {"held_by": "bonding of its Mo to the face's Ru and bonding of its Cl to the face's Ru", "shortest_distances_Å": {"its Cl to the face's Ru": 2.42, "its Mo to the face's Ru": 2.43}, "height_of_its_Mo_above_the_undisturbed_layer's_highest_heavy_atom_Å": -2.4, "bader_charge_of_the_bound_molecule_e": -1.32, "binding_energy_eV": {"r²SCAN+rVV10": -6.14, "rev-vdW-DF2": -5.38, "optB88-vdW": -5.37, "spread": "0.77 eV (13%)"}, "vibrations": "estimated", "desorption": {"log10_prefactor_per_second_at_400_C": 18.6, "log10_rate_constant_per_second": {"r²SCAN+rVV10": [-39.8, -26.8, -18.5], "rev-vdW-DF2": [-32.5, -21.1, -13.9], "optB88-vdW": [-32.3, -21.0, -13.8], "spread": [7.5, 5.8, 4.7]}}}, "fastest_reaction_by_r²SCAN+rVV10_at_400_C": {"equation": "MoCl₅ → MoCl₄* + Cl*, where the product has changes beyond this equation (1 more Cl parted from the Mo)", "doubts": ["Some of these results are doubtful; see the notes after them."], "sort": "scission of its Mo–Cl bond", "lengths_at_its_top_Å": {"Mo–Cl, parting": 3.24}, "barrier_eV": {"rev-vdW-DF2": 0.53, "optB88-vdW": 0.43}, "top_eV": {"rev-vdW-DF2": -4.86, "optB88-vdW": -4.94}, "reaction_energy_eV": {"r²SCAN+rVV10": -6.32, "rev-vdW-DF2": -5.57, "optB88-vdW": -5.62, "spread": "0.75 eV (12%)"}, "vibrations": "from the clean face and estimated", "log10_prefactor_per_second_at_400_C": 13.2, "notes_on_the_results": {"doubts": ["By r²SCAN+rVV10 at 400 °C its product mostly falls back, so its rate rests on the assumed further step, and would be higher if that is quicker, as when its parts move apart on the metal or one of them desorbs.", "Other bonds changed too, or an inhibitor was pushed up, and the energies include that."]}}, "log10_rate_of_the_fastest_reaction_per_site_per_second": {"r²SCAN+rVV10": [1.7, 1.5, 1.3], "rev-vdW-DF2": [1.9, 1.6, 1.4], "optB88-vdW": [2.5, 2.1, 1.8], "spread": [0.8, 0.6, 0.5]}}, "SiO₂": {"note": "These take the layer as given, though r²SCAN+rVV10 doesn't show it to stay at 400 or 550 °C.", "cell": "1.45 nm², with 137 atoms in the slab and its layer, 1×1 k-points and a cutoff of 540 eV", "not_searched": ["The clean face's reaction MoCl₅ → MoCl₄* + Cl* wasn't searched here."], "whole_molecule": {"held_by": "no bond or hydrogen bond, going by distances", "shortest_distances_Å": {"its Cl to the face's Si": 3.53}, "height_of_its_Mo_above_the_undisturbed_layer's_highest_heavy_atom_Å": 0.4, "bader_charge_of_the_bound_molecule_e": 0.0, "binding_energy_eV": {"r²SCAN+rVV10": -0.66, "rev-vdW-DF2": -0.58, "optB88-vdW": -0.86, "HSE06-D3(BJ)": -0.81, "spread": "0.28 eV (42%)"}, "vibrations": "estimated", "desorption": {"log10_prefactor_per_second_at_400_C": 16.5, "log10_rate_constant_per_second": {"r²SCAN+rVV10": [11.6, 12.7, "at once"], "rev-vdW-DF2": [12.4, "at once", "at once"], "optB88-vdW": [9.6, 11.2, 12.2], "HSE06-D3(BJ)": [10.1, 11.6, 12.5], "spread": [2.8, null, null]}}}, "fastest_reaction_by_r²SCAN+rVV10_at_400_C": {"equation": "O–H* + MoCl₅ → O–MoCl₄* + HCl", "sort": "exchange of its Cl with the face's O–H", "lengths_at_its_top_Å": {"O–H, parting": 1.31, "H–Cl, forming": 1.47, "Mo–O, forming": 1.99}, "barrier_eV": {"r²SCAN+rVV10": 0.84, "rev-vdW-DF2": 0.98, "optB88-vdW": 0.98, "HSE06-D3(BJ)": 1.0, "spread": "0.16 eV (19%)"}, "top_eV": {"r²SCAN+rVV10": 0.18, "rev-vdW-DF2": 0.41, "optB88-vdW": 0.12, "HSE06-D3(BJ)": 0.19, "spread": "0.29 eV (161%)"}, "reaction_energy_with_the_by_product_in_the_gas_eV": {"r²SCAN+rVV10": 0.12, "rev-vdW-DF2": 0.32, "optB88-vdW": 0.11, "HSE06-D3(BJ)": 0.03, "spread": "0.29 eV (242%)"}, "vibrations": "calculated and from the clean face and estimated", "log10_prefactor_per_second_at_400_C": 12.1, "notes_on_the_results": {"doubts": ["In DFT its products didn't keep the equation's bonds while they lay together on the surface, so only their energy apart is given."]}}, "log10_rate_of_the_fastest_reaction_per_site_per_second": {"r²SCAN+rVV10": [-2.1, -1.8, -1.5], "rev-vdW-DF2": [-4.3, -3.5, -3.0], "optB88-vdW": [-1.5, -1.3, -1.2], "HSE06-D3(BJ)": [-2.2, -1.9, -1.6], "spread": [2.8, 2.2, 1.8]}, "other_reactions": [{"equation": "O–[C₃H₉Si]* + MoCl₅ → O–MoCl₄* + [C₃H₉Si]Cl, where the inhibitor's group is in square brackets", "doubts": ["Some of these results are doubtful; see the notes after them."], "r²SCAN+rVV10": {"top_eV": 1.19, "reaction_energy_with_the_by_product_in_the_gas_eV": -0.05}, "notes_on_the_results": {"doubts": ["Its saddle wasn't followed down to the reactants and the products."]}}]}}, "comparison": {"about": "These are calculated steps on ideal slabs, and no forecast of whether or where a film grows, even where the methods agree. A rule that we built on such steps called 22 of 50 published cases of selective deposition rightly (44%), where always saying “no selectivity” gets 25. What follows comes from the same states as the rates above. The precursor's uptake is how often an empty site gains it for at least a second. Where the bound molecule stays that long, every collision is assumed to count, less any that a calculated saddle before that state turns back. Otherwise it's the collisions times the chance of its likeliest reaction that leaves its central atom there. It has a range where a product can fall back or carry that atom off, or where the whole molecule, if it ignored its neighbours, would fill most sites but leaves within a second, as the further step that uses that state up takes a second or no time. Where r²SCAN+rVV10 has a by-product leave within that second, its calculated exit is the further step, and gives no range. By our own criterion the inhibitor stays where a lone molecule takes the layer's form within 100 s at 100 Pa, and then can't return to the gas within a second. A form that loses an H to a metal, or an acidic one to a bare metallic nitride's N or a metal's adsorbed O (whose hop to the metal is assumed), stays instead unless it's over 0.2 eV uphill in free energy, with that H adsorbed or gone as H₂ at 0.1 Pa, and always where we lack the H's energy. The layer is then taken to be complete, unless heat removes one of its molecules, or takes one over the top of a scission on a metal (other than a β hydrogen's), within a second, which may only thin it, and the precursor then has no rate. Nor has it where a form that wouldn't last crosses such a top, or loses one of two fragments other than H, sooner than it returns to the gas. Otherwise, where no form stays the surface is taken to be clean, though a few molecules may still break there, and where only another form does, whose layer wasn't calculated, the precursor has no rate. A layer is full by our own cut-off on what a further molecule gains, and a missing molecule's site is as it was before the inhibitor came. Further bonds, cross-links and reactions of a molecule's leftover ligands are left out, and only a few sorts of loss were searched. A form that has given off a by-product is assumed not to return, though on a hydroxylated oxide it might, by taking a neighbouring OH's proton.", "the_inhibitor's_fate": {"Ru(0001)": {"note": "These leave out a possible way of decomposing, which wasn't searched.", "r²SCAN+rVV10": ["thins or decomposes", "thins or decomposes", "thins or decomposes"], "rev-vdW-DF2": ["thins or decomposes", "thins or decomposes", "thins or decomposes"], "optB88-vdW": ["thins or decomposes", "thins or decomposes", "thins or decomposes"]}, "SiO₂": {"r²SCAN+rVV10": ["stays", "is thinned by heat", "is thinned by heat"], "rev-vdW-DF2": ["stays", "is thinned by heat", "is thinned by heat"], "optB88-vdW": ["stays", "is thinned by heat", "is thinned by heat"], "HSE06-D3(BJ)": ["stays", "is thinned by heat", "is thinned by heat"], "ωB97M-V": ["stays", "is thinned by heat", "is thinned by heat"]}}, "log10_of_the_precursor's_uptake_on_Ru(0001)_over_that_on_SiO₂": {"without the inhibitor": {"r²SCAN+rVV10": [1.0, 1.8, 2.2], "rev-vdW-DF2": [2.0, 2.5, 2.8], "optB88-vdW": [0.0, 0.4, 1.0], "spread": [2.0, 2.1, 1.8]}}, "at_400_C": {"the inhibitor": "By r²SCAN+rVV10, on Ru(0001) the inhibitor thins or decomposes, and on SiO₂ it is thinned by heat. On Ru(0001) the layer's form lasts only if the H that it loses is carried off. On Ru(0001) heat breaks up a better-held molecule of the layer in very roughly 10^-11 s (C₅H₁₄NSi* → CH₂* + C₄H₁₂NSi*, -0.7 eV), though its fragments may rejoin. What that leaves can differ from the calculated gap. On Ru(0001) H₂ removes a better-held molecule of the layer in about 10^-5 s (C₅H₁₄NSi* + H₂ → SiMe₃(NMe₂) + H*, +0.6 eV). What that leaves can differ from the calculated gap. On SiO₂ the inhibitor's own barrier is rough, as its top is no saddle. On SiO₂ heat removes a better-held molecule of the layer in very roughly 10^-2 s (C₃H₉OSi* + H* → C₃H₁₀OSi, +2.2 eV), but that uses up the acidic H, and so only thins it. What that leaves can differ from the calculated gap.", "without the inhibitor": "By r²SCAN+rVV10, on Ru(0001) the precursor binds by 6.0 eV and stays, and is assumed to be taken up at every collision, which is an upper limit, as any barrier on its way in is left out. On SiO₂ the precursor is taken up by reacting (O–H* + MoCl₅ → O–MoCl₄* + HCl), at about 10^2 s⁻¹. On SiO₂ that reaction may have an easier way than the one that is given, so the rate may be too low. Its calculated uptake is at least tenfold faster on Ru(0001) by r²SCAN+rVV10 and rev-vdW-DF2, but within tenfold on the two by optB88-vdW. It's over 1 s⁻¹ on both by all 3 methods."}}}